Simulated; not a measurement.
{"formula": "CaMg8Ga4", "space_group": "I4/mmm", "property": "electric field gradients and quadrupole couplings", "method": {"name": "r²SCAN", "program": "dft", "known_error": "In our tests on 74 crystals, 83 quadrupole couplings of various elements lay typically 10% from the measured ones, and within 25% four times in five, though small ones can be far off."}, "notes": ["The gradients are for atoms at rest. Vzz is the tensor's principal value of largest size. A coupling is the size of eQVzz/h, for the isotope's tabulated quadrupole moment Q (Stone, IAEA, INDC(NDS)-0833, 2021). A site's number counts its element's sites in the structure's order."], "caution": "Some of these results are doubtful; see the notes after them.", "structure": {"cell": {"a": 9.778, "c": 5.684}, "sites": [["Ca", "2a", 0, 0, 0], ["Mg", "8i", 0.3492, 0, 0], ["Mg", "8j", 0.2838, 0.5, 0], ["Ga", "8f", 0.25, 0.25, 0.25]], "relaxed_in": "r²SCAN", "starting_structure": "a calculated one from the Alexandria database"}, "values": {"sites": {"Ca": {"Vzz_1e21_V_per_m2": -1.17, "asymmetry": 0.0, "isotope": "43Ca", "quadrupole_coupling_size_MHz": 1.15, "highest_NQR_line_MHz": 0.247}, "Mg1": {"Vzz_1e21_V_per_m2": 0.24, "asymmetry": 0.69, "isotope": "25Mg", "quadrupole_coupling_size_MHz": 1.15, "highest_NQR_line_MHz": 0.319}, "Mg2": {"Vzz_1e21_V_per_m2": 0.51, "asymmetry": 0.23, "isotope": "25Mg", "quadrupole_coupling_size_MHz": 2.45, "highest_NQR_line_MHz": 0.729}, "Ga": {"Vzz_1e21_V_per_m2": 3.72, "asymmetry": 0.35, "Vzz_axis": "at 15° to its shortest bond (to Ga)", "isotope": "69Ga", "quadrupole_coupling_size_MHz": 15.4, "highest_NQR_line_MHz": 7.84}}}, "ground_state": {"method": "r²SCAN", "program": "dft", "energy_above_hull_meV_per_atom": 46, "magnetic_order": "none"}, "notes_on_the_results": {"notes": ["At Ga, a coarser mesh of k-points changes the gradient by 5%.", "By Löwdin's projections, Ga's p orbital along the axis of Vzz holds 0.85 electrons, and the two across it 1.20 each on average. These counts move charge from anions to cations, so they compare only between sites with like neighbours, and to about 0.03 electron. In our tests such counts followed large changes of a gradient, but not always those of about 10%.", "At Ca, Mg1 and Mg2, a coarser mesh of k-points may change the gradient by up to a quarter, or by 0.04 × 10²¹ V/m² where it is small."]}, "run_times": {"this_property": ["r²SCAN single point with electric field gradients (13 atoms, 768 k-points): 11 s on 16 vCPUs (AMD EPYC).", "r²SCAN single point with electric field gradients (13 atoms, 320 k-points): 22 s on 4 vCPUs (AMD EPYC).", "r²SCAN single point (13 atoms, 320 k-points): 30 s on 4 vCPUs (AMD EPYC).", "Together these used 6.4 vCPU-minutes."]}}